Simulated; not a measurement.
{"stack_from_the_bottom_up": "Rh(111) | about 3 B atoms per nm² | Rh(111)", "subject": "The electrical resistance and the adhesion of a join that holds foreign atoms, such as an etch, a precursor or the air leaves, as at the floor of a via in a chip's wiring.", "series": ["Conductors on both sides of about 3 B atoms per nm² (what changes is the conductor)", "B between two crystals of Rh(111) (what changes is its amount)", "About 3 foreign atoms per nm² between two crystals of Rh(111) (what changes is their element)"], "method": {"structure": "Plane-wave PAW r²SCAN in our DFT code, at 0 K, with a smooth cutoff centred on 450 eV and no spin–orbit coupling. The slab has 92 atoms and 56 Å², with vacuum beyond it and a dipole correction. Its crystals share one plane lattice, at which each bulk was relaxed along the normal. Each lead's outer planes keep that bulk's spacing, and the upper ones move as one block. The rest was relaxed with 16 k-points in the plane and 0.2 eV of Gaussian smearing, without spin.", "search": "The learned potentials PET-MAD-XS and PET-MAD proposed forms, in 720 relaxations and short anneals. Those varied each crystal's translation and twin, the foreign atoms' places, and the number of each lead's atoms at its face (by whole formula units), which come from or go to its bulk. 4 of 4 independent searches ended within 0.01 J/m² of PET-MAD's lowest. r²SCAN relaxed 13 forms, and the lowest that kept both leads' crystals whole is given. The faces, their orientation and the repeat were chosen, and the foreign atoms were kept at the join and from forming a gas's molecules, so their loss wasn't tried.", "resistance": "Landauer transmission at zero bias between two semi-infinite perfect crystals, from plane-wave PAW DFT in our DFT code, in r²SCAN, PBEsol and LAK (the meta-GGA of Lebeda, Aschebrock and Kümmel), all on one structure. The junction's potential comes from a slab of 182 atoms, with about 15 Å or more of each crystal, k-points that span 38 Å or more, a Gaussian smearing of 0.1 eV and no search for lower electronic states. Each crystal's potential comes from a bulk run of its own. The plane waves fade out smoothly around 450 eV in r²SCAN, 360 eV in PBEsol and 570 eV in LAK. The conductance per area, G, is averaged over the electrons' energies at 300 K, with the atoms at rest, and is summed over 100 inequivalent k-points in r²SCAN, on a fixed mesh of 14×14. With G₁ and G₂ the perfect crystals' ballistic conductances, the specific resistance is 1/G − (1/G₁ + 1/G₂)/2, a formula that takes the arriving electrons' directions to be randomised. 1 fΩ m² is 10⁻¹⁵ Ω m².", "adhesion": "The work of separation is the least that was found for a cut at the join, with the foreign atoms free to take any place on either face, so a fast crack may need more. The leads' atoms only relax after each such move, though that can rebuild a face. None comes from or goes to the bulk on parting, so the faces keep any vacancies of the join. The potentials relaxed 694 partings, and r²SCAN their best 6. Those came from two independent searches, whose works agreed within 0.01 J/m². They tried other places for the foreign atoms only in cuts that ran among them or within about a plane of the nearest, though then from any depth, and only relaxed the other cuts. Since that had left out the weakest of their cuts, two more searches tried other places there too, in 630 partings. r²SCAN relaxed 6 of those, and none was over 0.01 J/m² lower. Each half keeps the stack's plane lattice, and was shaken and relaxed by r²SCAN, with no other search for reconstructions. The energies are single points with 28 k-points and 0.15 eV of smearing, extrapolated to none, each with a search for lower electronic states, which tries other magnetic orders in r²SCAN only. PBEsol and RPBE use r²SCAN's structures, scaled evenly to their own mean volume of the two leads."}, "checks_and_errors": {"resistance": "This method missed its lab check. On sharp joins of 27 pairs of elemental metals, the main method differed from the resistances measured in cold, mostly sputtered multilayers by a factor of 1.8 on average, with 16 too high, and several off by over threefold. A magnet counted by a quarter of the sum of its two spins' resistances. Without the 4 pairs that mix most in those samples the mean factor was 1.6. Where two pairs' measurements differ by over 75%, it ordered them rightly 83% of the time. Through a layer of h-BN it was many orders of magnitude under the one measurement, whose transferred sheet may not have been in clean contact. We found no usable measurement for a conducting liner, a residue or a compound's join. As a second code, SIESTA with TBtrans repeated 88 of our smaller junctions in PBEsol, on the same structures and by the same formula. Of those, 53 had a liner or residue, and 81 were drawn at random. It gave no result on 2 more. It hadn't finished 2 more. Our DFT code's whole resistance differed from SIESTA's by a median 1.9%, and by at most 17%.", "adhesion": "Works of adhesion missed our lab check, on 12 similar pairs, nearly all with Cu. Clean cells at 0 K differed from the measurements, most of which were made hot, by 99% of their size on average (10 too high).", "our_tests_of_these_stacks": "In 12 stacks, longer leads with refined k-points moved the resistance by under 4%, but by 9% through graphene. In eight, denser k-points moved the work by under 1%. The structure is far less sure. Nearly tied forms have differed twofold in resistance. In ten such joins a repeat of 1.6 to 2 times the area, with nearly the same amount, changed the resistance by a median 11% and by up to 33%. It changed the work by a median 11% and by up to 43%, except that the weakest join's doubled. Those changes include any misses of the searches. In 12 drawn at random, a search of twice the effort from another seed ended over 0.01 J/m² lower twice and higher twice, by up to 0.09 J/m² (about 4% of a typical work). ", "limits": "A join with foreign atoms is in the lowest form that was found with the conductors' faces free to rearrange, and not as a process would leave it. Leads of one conductor are aligned or twinned, so their clean join has no ordinary grain boundary and little or no resistance, whereas two conductors' has its own. The repeat is too small for wide islands. Semilocal functionals can make an oxide or a halide conduct too well."}, "layers_in_r²SCAN": {"lower Rh": {"crystal": "fcc", "surface_cells": 9, "principal_strains_in_the_plane_percent": [0.0, 0.0], "strain_along_the_normal_percent": 0.0}, "B": {"atoms": {"B": 2}, "atoms_per_nm2": 3.6, "range_of_their_heights_A": 0.02}, "upper Rh": {"crystal": "fcc", "surface_cells": 9, "principal_strains_in_the_plane_percent": [0.0, 0.0], "strain_along_the_normal_percent": 0.0, "least_angle_between_its_closest_rows_and_those_of_the_crystal_below_deg": 0, "orientation": "the lower lead's"}, "the_conductor's_atoms_at_the_join_beyond_two_perfect_faces": 0}, "resistance": {"by_method": {"r²SCAN": {"specific_resistance_fOhm_m2": 0.129, "conductance_per_fOhm_m2": 1.697, "perfect_crystal's_ballistic_conductance_per_fOhm_m2": 2.17, "percent_of_channels_reflected": 21.9, "change_in_the_resistance_on_every_other_k_point_percent": 2.2}, "PBEsol": {"specific_resistance_fOhm_m2": 0.127, "conductance_per_fOhm_m2": 1.699, "perfect_crystal's_ballistic_conductance_per_fOhm_m2": 2.17, "percent_of_channels_reflected": 21.6, "change_in_the_resistance_on_every_other_k_point_percent": 1.2}, "LAK": {"specific_resistance_fOhm_m2": 0.132, "conductance_per_fOhm_m2": 1.715, "perfect_crystal's_ballistic_conductance_per_fOhm_m2": 2.22, "percent_of_channels_reflected": 22.6, "change_in_the_resistance_on_every_other_k_point_percent": 3.3}}, "range_across_methods_as_percent_of_their_mean": 3.7, "what_it_adds_to_a_via_of_10_by_10_nm_in_r²SCAN_ohm": 1.29}, "adhesion": {"the weakest cut": {"work_of_separation_J_m2": {"r²SCAN": 4.34, "PBEsol": 4.74, "RPBE": 3.52}, "B_atoms_on_each_half": {"lower": 0, "upper": 2}, "outer_layers_of_each_relaxed_half_ending_at_its_face": {"lower": "9 Rh / 9 Rh", "upper": "9 Rh / 2 B / 9 Rh"}, "work_functions_of_the_parted_faces_in_r²SCAN_eV": {"lower half": 5.12, "upper half": 5.15}}}, "other_low_forms": [{"r²SCAN_energy_over_the_given_form_J_m2": 0.043, "r²SCAN_specific_resistance_fOhm_m2": 0.124}, {"upper_lead's_orientation": "turned by 180° about the normal from the given form's", "r²SCAN_energy_over_the_given_form_J_m2": 0.13, "r²SCAN_specific_resistance_fOhm_m2": 0.16}], "with_copper_for_comparison": {"Cu(111) | about 3 B atoms per nm² | Cu(111)": {"specific_resistance_fOhm_m2": {"r²SCAN": 0.198, "PBEsol": 0.195, "LAK": 0.207}, "work_of_separation_J_m2": {"r²SCAN": 3.02, "PBEsol": 3.2, "RPBE": 2.17}}}, "bonds_and_charges_in_r²SCAN": {"B": {"its_atoms": {"B": {"atoms": 2, "mean_bader_charge_e": 0.3, "mean_hirshfeld_moment_muB": 0.0}}, "their_neighbours": {"B-Rh": {"shortest_A": 2.04, "within_2.71_A": {"for_each_atom": 6.0, "mean_A": 2.04}}}, "the_leads'_atoms_that_it_touches_beyond_that_range": {"Rh": {"atoms": 12, "mean_bader_charge_e": -0.05, "mean_hirshfeld_moment_muB": 0.0}}}, "the leads' deeper relaxed planes": {"lower Rh": {"Rh": {"atoms": 18, "mean_bader_charge_e": 0.0, "mean_hirshfeld_moment_muB": -0.06}}, "upper Rh": {"Rh": {"atoms": 18, "mean_bader_charge_e": 0.0, "mean_hirshfeld_moment_muB": 0.06}}}, "net_bader_charge_e_per_nm2": {"B": 1.1}}, "notes": ["From the bottom up, the repeat's layers of atoms around the B are 9 Rh / 9 Rh / 2 B / 9 Rh / 9 Rh, with 2.2, 1.2, 1.2 and 2.2 Å between their mean heights. The plane there that the fewest bonds between the leads' atoms cross has 76% as many as in the lower crystal, counting a bond as fading from 2.77 to 3.09 Å.", "r²SCAN found moments of up to 0.4 μB in the stack, 0.6 μB in the lower half and 0.4 μB in the upper half, counting the slab's far faces. The other methods' single points lost them, so those moments may be an artefact of r²SCAN."], "structure": {"about": "The relaxed slab. Its first 18 atoms and its next 18 are perfect crystal, which the lower and the upper lead continue.", "cell_A": [[8.0623, 0.0, 0.0], [-4.0312, 6.9822, 0.0], [0.0, 0.0, 33.0]], "atoms_A": [["Rh", 2.687, 3.103, 8.694], ["Rh", 1.344, 5.431, 8.694], ["Rh", 4.031, 0.776, 8.694], ["Rh", 5.375, 3.103, 8.694], ["Rh", 4.031, 5.431, 8.694], ["Rh", 6.719, 0.776, 8.694], ["Rh", 0.0, 3.103, 8.694], ["Rh", -1.344, 5.431, 8.694], ["Rh", 1.344, 0.776, 8.694], ["Rh", 1.344, 3.879, 6.5], ["Rh", 0.0, 6.206, 6.5], ["Rh", 2.687, 1.552, 6.5], ["Rh", 4.031, 3.879, 6.5], ["Rh", 2.687, 6.206, 6.5], ["Rh", 5.375, 1.552, 6.5], ["Rh", -1.344, 3.879, 6.5], ["Rh", -2.687, 6.206, 6.5], ["Rh", 0.0, 1.552, 6.5], ["Rh", 4.031, 2.328, 24.216], ["Rh", 2.688, 4.656, 24.216], ["Rh", 5.375, 0.001, 24.216], ["Rh", -1.344, 2.328, 24.216], ["Rh", -2.687, 4.656, 24.216], ["Rh", 0.0, 0.001, 24.216], ["Rh", 1.344, 2.328, 24.216], ["Rh", 0.0, 4.656, 24.216], ["Rh", 2.688, 0.001, 24.216], ["Rh", 5.375, 1.552, 26.411], ["Rh", 4.031, 3.88, 26.411], ["Rh", 2.688, 6.207, 26.411], ["Rh", 0.0, 1.552, 26.411], ["Rh", -1.344, 3.88, 26.411], ["Rh", -2.687, 6.207, 26.411], ["Rh", 2.688, 1.552, 26.411], ["Rh", 1.344, 3.88, 26.411], ["Rh", 0.0, 6.207, 26.411], ["Rh", 6.719, 0.875, 15.246], ["Rh", 5.381, 3.106, 15.333], ["Rh", 4.118, 5.381, 15.246], ["Rh", 1.284, 0.742, 15.235], ["Rh", -0.006, 3.106, 15.333], ["Rh", -1.344, 5.425, 15.334], ["Rh", 4.091, 0.742, 15.235], ["Rh", 2.688, 3.173, 15.234], ["Rh", 1.257, 5.381, 15.246], ["Rh", 5.371, 1.56, 13.064], ["Rh", 4.037, 3.871, 13.064], ["Rh", 2.688, 6.206, 13.061], ["Rh", 0.004, 1.56, 13.064], ["Rh", -1.344, 3.879, 13.095], ["Rh", -2.678, 6.206, 13.064], ["Rh", 2.688, 1.551, 13.048], ["Rh", 1.338, 3.871, 13.064], ["Rh", -0.009, 6.206, 13.064], ["Rh", 4.034, 2.329, 10.862], ["Rh", 2.687, 4.655, 10.864], ["Rh", 5.376, 0.0, 10.863], ["Rh", -1.344, 2.328, 10.868], ["Rh", -2.686, 4.653, 10.868], ["Rh", -0.001, 0.0, 10.863], ["Rh", 1.341, 2.329, 10.862], ["Rh", -0.001, 4.653, 10.868], ["Rh", 2.687, -0.004, 10.862], ["Rh", -0.006, 4.652, 17.578], ["Rh", -1.344, 6.884, 17.665], ["Rh", 1.257, 2.377, 17.665], ["Rh", 2.688, 4.585, 17.677], ["Rh", 5.315, 0.035, 17.676], ["Rh", 4.118, 2.377, 17.665], ["Rh", -2.682, 4.652, 17.577], ["Rh", 0.06, 0.035, 17.676], ["Rh", -1.344, 2.334, 17.577], ["Rh", 1.338, 3.888, 19.847], ["Rh", 0.004, 6.199, 19.847], ["Rh", 2.688, 1.552, 19.85], ["Rh", 4.037, 3.888, 19.847], ["Rh", 2.688, 6.208, 19.862], ["Rh", 5.384, 1.553, 19.847], ["Rh", -1.344, 3.88, 19.816], ["Rh", -2.692, 6.199, 19.847], ["Rh", -0.009, 1.553, 19.847], ["Rh", 2.688, 3.104, 22.047], ["Rh", 1.342, 5.43, 22.048], ["Rh", 4.031, 0.777, 22.047], ["Rh", 5.376, 3.105, 22.043], ["Rh", 4.034, 5.43, 22.048], ["Rh", 6.719, 0.781, 22.048], ["Rh", -0.001, 3.105, 22.043], ["Rh", -1.344, 5.43, 22.043], ["Rh", 1.345, 0.777, 22.047], ["B", 2.688, 1.553, 16.467], ["B", 2.688, 6.205, 16.444]]}, "run_times": ["r²SCAN relaxation of a bulk crystal, in our DFT code (1 atoms): 4 s on 8 vCPUs (AMD EPYC).", "r²SCAN relaxation of the bulk crystals on their common plane lattice, in our DFT code (1 atoms): 7 s on 8 vCPUs (AMD EPYC).", "search for the stack's forms with the learned potentials PET-MAD-XS and PET-MAD, 4 runs (92 atoms): 569 to 832 s each on 16 vCPUs (AMD EPYC, Intel Xeon).", "r²SCAN relaxation of the stack, in our DFT code, 13 runs (90 to 92 atoms): 198 to 1,410 s each on 16 vCPUs (AMD EPYC, Intel Xeon).", "r²SCAN single point of a strained bulk crystal, in our DFT code (1 atoms): 16 s on 8 vCPUs (AMD EPYC).", "r²SCAN single point, in our DFT code, 7 runs (36 to 92 atoms): 813 to 7,595 s each on 16 vCPUs (Intel Xeon, Intel Xeon 6975P-C, Intel Xeon Platinum 8259CL).", "search for the weakest cut with the learned potentials PET-MAD-XS and PET-MAD, 4 runs (92 atoms): 64 to 148 s each on 16 vCPUs (AMD EPYC, Intel Xeon).", "r²SCAN relaxation of one of the parted halves, in our DFT code, 26 runs (36 to 56 atoms): 64 to 881 s each on 16 vCPUs (AMD EPYC, Intel Xeon).", "PBEsol relaxation of a bulk crystal, in our DFT code (1 atoms): 9 s on 8 vCPUs (AMD EPYC).", "PBEsol single point, in our DFT code, 2 runs (36 to 56 atoms): 148 to 526 s each on 16 vCPUs (Intel Xeon, Intel Xeon Platinum 8259CL).", "RPBE relaxation of a bulk crystal, in our DFT code (1 atoms): 6 s on 8 vCPUs (AMD EPYC).", "RPBE single point, in our DFT code, 2 runs (36 to 56 atoms): 243 to 407 s each on 16 vCPUs (Intel Xeon).", "PBEsol single point, in our DFT code (92 atoms): 18 s on one H100.", "RPBE single point, in our DFT code (92 atoms): 28 s on one H100.", "r²SCAN transmission in our DFT code, 3 runs (182 atoms): 90 to 116 s each on one H100.", "PBEsol transmission in our DFT code (182 atoms): 96 s on one H100.", "LAK transmission in our DFT code (182 atoms): 111 s on one H100."]}